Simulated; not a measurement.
{"formula": "Ta5NbW4", "space_group": "P4/mmm", "property": "electric field gradients and quadrupole couplings", "method": {"name": "r²SCAN", "program": "dft", "known_error": "In our tests on 74 crystals, 83 quadrupole couplings of various elements lay typically 10% from the measured ones, and within 25% four times in five, though small ones can be far off."}, "notes": ["The gradients are for atoms at rest. Vzz is the tensor's principal value of largest size. A coupling is the size of eQVzz/h, for the isotope's tabulated quadrupole moment Q (Stone, IAEA, INDC(NDS)-0833, 2021). A site's number counts its element's sites in the structure's order.", "Spin–orbit coupling is left out, which can move the gradients at and beside Ta and W. In our tests it moved some heavy elements' by next to nothing, and Bi's in Bi₂Se₃ by over half.", "We haven't compared a gradient at W1 and W2 with measurement, so the known error doesn't cover it."], "caution": "Some of these results are doubtful; see the notes after them.", "values": {"sites": {"Ta1": {"Vzz_1e21_V_per_m2": null}, "Ta2": {"Vzz_1e21_V_per_m2": null}, "Ta3": {"Vzz_1e21_V_per_m2": 4.18, "asymmetry": 0.0, "isotope": "181Ta", "quadrupole_coupling_size_MHz": 321, "highest_NQR_line_MHz": 68.7}, "Nb": {"Vzz_1e21_V_per_m2": -1.0, "asymmetry": 0.0, "Vzz_axis": "along c", "isotope": "93Nb", "quadrupole_coupling_size_MHz": 7.73, "highest_NQR_line_MHz": 1.29}, "W1": {"Vzz_1e21_V_per_m2": 0.68, "asymmetry": 0.0}, "W2": {"Vzz_1e21_V_per_m2": -0.37, "asymmetry": 0.0}}}, "structure": {"cell": {"a": 3.233, "c": 16.301}, "sites": [["Ta", "1a", 0, 0, 0], ["Ta", "2g", 0, 0, 0.1976], ["Ta", "2g", 0, 0, 0.3944], ["Nb", "1d", 0.5, 0.5, 0.5], ["W", "2h", 0.5, 0.5, 0.0988], ["W", "2h", 0.5, 0.5, 0.2975]], "relaxed_in": "r²SCAN", "starting_structure": "a calculated one from the Alexandria database"}, "ground_state": {"method": "r²SCAN", "program": "dft", "energy_above_hull_meV_per_atom": 12, "magnetic_order": "none"}, "notes_on_the_results": {"notes": ["In 10²¹ V/m², Vzz comes out as −0.31 (asymmetry 0.00) at Ta1 and −1.13 (asymmetry 0.00) at Ta2. That isn't given as a value, since it changes much with the k-points.", "At Nb, a coarser mesh of k-points changes the gradient by 8%.", "By Löwdin's projections, Nb's d orbitals hold 4.44 electrons, and dxy + dx²−y² − (dxz + dyz)/2 − dz² is 0.00, with z along the axis of Vzz. These counts move charge from anions to cations, so they compare only between sites with like neighbours, and to about 0.03 electron. A positive imbalance makes Vzz more positive, but uneven p orbitals, which aren't counted, often outweigh it.", "At Ta3, W1 and W2, a coarser mesh of k-points may change the gradient by up to a quarter, or by 0.04 × 10²¹ V/m² where it is small."]}, "run_times": {"this_property": ["r²SCAN single point with electric field gradients, 2 runs (10 atoms): 9 s (1,176 k-points) and 14 s (2,352 k-points) on 16 vCPUs (AMD EPYC).", "r²SCAN single point (10 atoms, 484 k-points): 12 s on 4 vCPUs (AMD EPYC).", "Together these used 6.9 vCPU-minutes."]}}